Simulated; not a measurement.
{"formula": "AgNiF3", "space_group": "R-3c", "property": "band gap and magnetic moments under pressure", "method": {"name": "r²SCAN+U (U = 2.4 eV on Ni), from cells of slightly less and more volume with the shape and atoms relaxed, at 0 K", "program": "dft", "known_error": "In our tests of r²SCAN on nine mostly stiff crystals without moments, the gap's dE/d ln V was on average 1.0 eV from the measured one and its dE/dP 7 meV per GPa, though a soft crystal's error per GPa can be many times that, and those tests say nothing of a magnet's slopes."}, "notes": ["The remaining notes are on the crystal's structure and ground state.", "In our tests on five chlorides and bromides, the gap in r²SCAN with a U was up to 1.5 eV too narrow. We have tested no fluoride, whose gap may be several eV too narrow.", "r²SCAN+U can choose the wrong magnetic order, or give one to a crystal that really has none."], "caution": "Some of these results are doubtful; see the notes after them.", "structure": {"cell": {"a": 5.597, "c": 13.457}, "sites": [["Ag", "6a", 0, 0, 0.25], ["Ni", "6b", 0, 0, 0], ["F", "18e", 0.4283, 0, 0.25]], "relaxed_in": "r²SCAN+U (U = 2.4 eV on Ni)", "starting_structure": "a calculated one from the Alexandria database"}, "values": {"gap_slope_with_pressure_meV_per_GPa": 8.5, "gap_slope_with_log_volume_eV": -0.87, "least_direct_gap_slope_with_log_volume_eV": -0.8, "log_moment_slope_with_log_volume": 0.05, "hydrostatic_bulk_modulus_GPa": 101}, "ground_state": {"method": "r²SCAN+U", "program": "dft", "energy_above_hull_meV_per_atom": 0, "band_gap_eV": 2.5, "magnetic_order": "antiferromagnetic"}, "notes_on_the_results": {"notes": ["With 2% less and more volume (steps of 0.02 in ln V), and the shape and atoms relaxed, in the same magnetic order, the pressure changes by +2.12 and −1.93 GPa, which is a bulk modulus of 101 GPa. Each 1% of volume changes a by 0.24% and c by 0.52%.", "The r²SCAN+U gap changes by +18 meV when squeezed and by −16 meV when stretched, so dE/d ln V is −0.87 eV and dE/dP is 8.5 meV per GPa.", "The least direct gap changes by +17 meV when squeezed and by −15 meV when stretched, so its dE/d ln V is −0.80 eV and its dE/dP is 7.9 meV per GPa.", "The integral of the spin density's size, which is 0.38 μB per atom, changes by −0.10% when squeezed and by +0.10% when stretched, so d ln m/d ln V is 0.05.", "Its elastic constants didn't settle whether the structure is mechanically stable, and these results are for it with its symmetry kept.", "A slope of under 1 eV in the volume is within the method's error, so even its sign is unsure."]}, "run_times": {"this_property": ["r²SCAN+U relaxation in a fixed cell, 5 runs (10 atoms, 7×7×7 k-mesh, spin-polarised): from 10 s (1 step) to 16 s (3 steps) on 16 vCPUs (AMD EPYC), summing to 68 s.", "r²SCAN+U single point with band energies, 3 runs (10 atoms, 7×7×7 k-mesh, spin-polarised): from 9 s (bands at 53 k-points) to 11 s (bands at 51 k-points) on 16 vCPUs (AMD EPYC), summing to 30 s.", "Together these used 26 vCPU-minutes."]}}